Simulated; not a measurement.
{"formula": "LiIO3", "space_group": "P6_3", "property": "the electronic and static permittivities, Born charges and optical vibrations at Γ", "method": {"name": "the dielectric response, starting from the crystal as relaxed in revPBE+D3", "program": "our DFT code", "run_in": "revPBE+D3", "as_run": ["Our DFT code calculated the response to a field and the vibrations at Γ by perturbation theory in revPBE+D3, for the relaxed crystal."], "by_quantity": ["birefringence: revPBE+D3, of the electrons alone, at long wavelengths; in size", "refractive index: revPBE+D3, of the electrons alone, at long wavelengths"], "in_general": "Perturbation theory gives the electronic permittivity and, except in most magnets, the Born charges. Where it can't take the ground state's functional, another stands in. Harmonic vibrations give the ions' part. Against measurements, r²SCAN's electronic permittivity was typically 5% off (HSE06's 2%), at worst 31% high or 66% low, and the top frequency 3%. Across 120 crystals, r²SCAN's static permittivity was typically 4% off below 20, and 21% above. Our DFT code gives the electrons' response and force constants. A repeat uses VASP. Our own scripts take slopes where runs give only forces or Berry phases, impose symmetry and sum rules, find the modes, and apply Gonze and Lee's formulas."}, "notes": ["Our DFT code calculated the response to a field and the vibrations at Γ by perturbation theory in revPBE+D3, for the relaxed crystal."], "values": {"electronic_permittivity": 3.94, "static_permittivity": 8.7, "refractive_index": 1.986, "birefringence": 0.134, "lowest_optical_vibration_at_Γ_in_cm⁻¹": 113, "highest_vibration_at_Γ_without_the_longitudinal_shift_in_cm⁻¹": 771, "highest_vibration_at_Γ_with_the_longitudinal_shift_in_cm⁻¹": 794}, "structure": {"cell": {"a": 5.443, "c": 5.082}, "sites": [["Li", "2a", 0, 0, 0], ["I", "2b", "1/3", "2/3", 0.068], ["O", "6c", 0.0771, 0.7376, 0.2392]], "relaxed_in": "revPBE+D3", "starting_structure": "a measured one from the Crystallography Open Database"}, "notes_on_the_results": {"notes": ["Electronic permittivity ε∞, with the ions held: 4.12 in the plane of a and b and 3.59 along c, with a mean of 3.94. Well below the gap and above the vibrations, the mean gives a refractive index of 1.986, and the birefringence is 0.134, with the lower index for a field along c.", "Born charges in e, as means over directions: Li +1.32 (principal values +1.08, +1.44 and +1.44), I +3.79 (principal values +3.37, +4.00 and +4.00), O −1.70 (principal values −2.82, −1.38 and −0.91). For a shift and a field along c they are +1.08, +3.37 and −1.48.", "Static permittivity, with the ions free and the cell held: 9.47 in the plane of a and b and 7.26 along c, with a mean of 8.74. Of the 4.79 that the ions add to the mean, 1.44 comes from the vibration at 321 cm⁻¹ (kinetic energy 85% O), 1.24 from that at 349 cm⁻¹ (87% Li and 10% O) and 0.98 from that at 343 cm⁻¹ (70% O, 19% Li and 11% I). The lowest vibration that adds 0.1 or more is at 183 cm⁻¹ (92% O), and adds 0.26. The polar vibrations' mean frequency, weighted by what each adds and taken over inverse squares, is 332 cm⁻¹.", "Optical vibrations at Γ, without the longitudinal shift, run from 113 to 771 cm⁻¹, and number 27. The lowest one's kinetic energy is 69% I and 27% O, and the highest one's 93% O. With the field that a long polar wave brings, the highest frequency in any direction is 794 cm⁻¹, and that vibration's kinetic energy is 85% O and 13% I."]}, "run_times": {"this_calculation": ["Our DFT code, revPBE+D3 DFPT Γ-point phonons, permittivity and Born charges with their ground state (10 atoms, 5×5×5 k-mesh): 31 s on 16 vCPUs (AMD EPYC)."]}}